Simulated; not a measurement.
{"formula": "Sr2AlSbSe5", "space_group": "Cmc2_1", "property": "orbital make-up of the electronic states", "method": {"name": "r²SCAN+rVV10, with Löwdin's projections of the states", "program": "our DFT code", "known_error": "In our tests on 61 crystals, our DFT code and VASP agreed within 0.05 eV on a centre and 1 point on a share nine times in ten, but another choice of orbitals often changes a share by 10 to 60% of itself, and typically moves a centre by 0.1 eV, or by 0.3 for an early metal's d and 0.7 for a metal's p."}, "notes": ["Our DFT code projects the states on free atoms' orbitals, made orthogonal by Löwdin's method, and our own script averages over energy, so counts and shares are approximate.", "A shell's centre is the mean energy of the middle 80% of its filled states, over all its element's atoms, and its marks are the means around their 10% and 90% points. Its count includes its share of the bonds, so a formally empty shell has one too.", "Energies are from the valence-band top, and states are counted down to −17 eV. A shell may have gaps between its marks, so its centre is a mean and needn't be a level. Weight in a distant band can pull a mark far out, and the centre too.", "The shares of the highest filled and the lowest empty state are means over any states that are degenerate with them. Those within 0.3 eV can differ, since a flatter band nearby can outweigh that state.", "The rest of the states lies in shells that aren't named, such as most elements' outer s, or in no orbital, as between the atoms. Most metals' empty p shells aren't projected on, so their neighbours' counts and shares take in part of that weight.", "The empty d shell of Sr is projected on for the shares, and not for the counts.", "The d shell of Sr is wide enough to take in part of the neighbours' states, so its weight in the filled states can be too high.", "These states are calculated without spin–orbit coupling, which would split Sb 5p and Se 4p.", "The remaining notes are on the crystal's structure and ground state.", "The gap in r²SCAN+rVV10 is typically 20 to 30% too narrow, by our tests."], "structure": {"cell": {"a": 4.091, "b": 18.236, "c": 12.946}, "sites": [["Sr", "4a", 0, 0.1135, 0], ["Sr", "4a", 0, 0.1255, 0.3542], ["Al", "4a", 0, 0.4475, 0.2639], ["Sb", "4a", 0, 0.2042, 0.6499], ["Se", "4a", 0, 0.0246, 0.6668], ["Se", "4a", 0, 0.2866, 0.0016], ["Se", "4a", 0, 0.3202, 0.3137], ["Se", "4a", 0, 0.3472, 0.6753], ["Se", "4a", 0, 0.4928, 0.9242]], "relaxed_in": "r²SCAN+rVV10", "starting_structure": "a calculated one from the Alexandria database"}, "values": {"filled_shells": {"Al 3p": {"electrons_per_atom": 1.7, "centre_eV": null, "lower_mark_eV": null, "upper_mark_eV": -2.1}, "Sb 5s": {"electrons_per_atom": 1.9, "centre_eV": -8.12, "lower_mark_eV": -12.7, "upper_mark_eV": -0.7}, "Sb 5p": {"electrons_per_atom": 2.4, "centre_eV": null, "lower_mark_eV": null, "upper_mark_eV": -2.1}, "Se 4p": {"electrons_per_atom": 4.9, "centre_eV": -2.39, "lower_mark_eV": -4.6, "upper_mark_eV": -1.0}}, "shares_within_0.3_eV_of_the_valence_band_top_percent": {"Se 4p": 72, "Sb 5s": 15, "Sr 4d": 4, "Sb 5p": 4, "Al 3p": 1, "the rest": 4}, "shares_within_0.3_eV_of_the_conduction_band_bottom_percent": {"Sb 5p": 45, "Se 4p": 20, "Sr 4d": 7, "Al 3p": 6, "the rest": 23}, "shares_of_the_highest_filled_state_percent": {"Se 4p": 71, "Sb 5s": 17, "Sb 5p": 5, "Sr 4d": 3, "Al 3p": 2, "the rest": 2}, "shares_of_the_lowest_empty_state_percent": {"Sb 5p": 46, "Se 4p": 17, "Sr 4d": 7, "Al 3p": 7, "the rest": 23}}, "ground_state": {"method": "r²SCAN+rVV10", "program": "our DFT code", "energy_above_hull_meV_per_atom": 12, "magnetic_order": "none"}, "notes_on_the_results": {"notes": ["Part of Al 3p lies far down, among the s bands, which pull its lower mark down to −12.9 eV, and can pull its centre too, which comes out at −6.26 eV, so neither is given as a value.", "Part of Sb 5p lies far down, among the s bands, which pull its lower mark down to −10.8 eV, and can pull its centre too, which comes out at −4.23 eV, so neither is given as a value."]}, "run_times": {"this_property": ["Our DFT code, r²SCAN+rVV10 single point with density of states, 2 runs (18 atoms, 147 k-points, 980-point k-mesh for the density of states): 2.9 to 3.5 min each on 16 vCPUs (AMD EPYC).", "Of these, the runs added for the analysis of the shells (methods run: r²SCAN+rVV10) used 46 vCPU-minutes.", "Of these, the runs added for the analysis of the band edges (methods run: r²SCAN+rVV10) used 55 vCPU-minutes.", "A calculation may also rest on runs that weren't added for it."]}}